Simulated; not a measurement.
{"formula": "Li2MgNpSe4", "space_group": "P2/m", "property": "effective masses", "method": {"name": "r²SCAN without spin–orbit coupling or phonons, as the bare bands' conductivity masses, averaged over each edge's carriers at 300 K", "program": "The DFT code and BoltzTraP2 26.3.1", "known_error": "We have no test on magnets or on bands as narrow as its electrons', whose masses depend strongly on the functional, and whose real carriers often hop as small polarons."}, "notes": ["A carrier's mass is the harmonic mean over directions.", "The distance to the next band is the least at one k-point, among the states within 0.1 eV of the edge.", "The moments are held in their order, which a real crystal may have lost at 300 K. Another order, even of nearly the same energy, can halve or double a heavy mass.", "Values are capped at 50 mₑ. A heavier mass is only rough, and the interpolation's noise can make it far too light.", "In reality an actinide's 5f bands are much changed by spin–orbit coupling and by correlation, which are left out, so the figures for any edge that is made of them are only a rough guide.", "The remaining notes are on the crystal's structure and ground state.", "A partly filled 5f shell has several states in r²SCAN, and a calculation can end in one that is up to 0.1 eV per atom above the lowest, with another gap and another ranking of the magnetic orders.", "The ground state's moments on neptunium are the spins alone, without the orbital moments that spin–orbit coupling brings. The real moments on neptunium, and their order, may be quite different, or they may vanish.", "r²SCAN puts the filled 5f levels of neptunium too high and the empty ones too low, so the real gap may be much wider than r²SCAN's.", "r²SCAN can choose the wrong magnetic order, or give one to a crystal that really has none."], "caution": "Some of these results are doubtful; see the notes after them.", "values": {"electron_mass_mₑ": 10, "electron_masses_by_direction_mₑ": {"along b": 4.0, "at 14° from [10−1]": 36, "at 14° from [101]": "over 50"}, "electron_density_of_states_mass_mₑ": 17, "effective_density_of_conduction_states_at_300_K_per_cm3": 1.8e+21, "distance_to_the_next_conduction_band_of_its_spin_eV": 0.0, "hole_mass_mₑ": 1.3, "hole_masses_by_direction_mₑ": {"along b": 0.53, "at 9° from [101]": 4.6, "at 9° from [10−1]": 7.2}, "hole_density_of_states_mass_mₑ": 2.0, "effective_density_of_valence_states_at_300_K_per_cm3": 7.1e+19, "distance_to_the_next_valence_band_of_its_spin_eV": 0.15}, "structure": {"cell": {"a": 6.808, "b": 4.032, "c": 6.831, "beta": 108.98}, "sites": [["Li", "1a", 0, 0, 0], ["Li", "1e", 0.5, 0.5, 0], ["Mg", "1f", 0, 0.5, 0.5], ["Np", "1g", 0.5, 0, 0.5], ["Se", "2m", 0.2412, 0, 0.7411], ["Se", "2n", 0.2466, 0.5, 0.2471]], "relaxed_in": "r²SCAN", "starting_structure": "a calculated one from the Alexandria database"}, "ground_state": {"method": "r²SCAN", "program": "dft", "energy_above_hull_meV_per_atom": 5, "magnetic_order": "antiferromagnetic"}, "notes_on_the_results": {"notes": ["Electrons: 4.02 mₑ along b, 36.0 at 14° from [10−1] and 80 at 14° from [101], with a harmonic mean of 10.4. Their density-of-states mass, with all bands and valleys, is 17.0 mₑ. At the edge's own wavevector, the next band of its spin lies 0.02 eV higher. Among the states within 0.1 eV of the edge, that vertical distance falls to zero.", "The gap of these bands, 1.07 eV, is well under HSE06's, 1.92, so their edges may be other states than the real ones, or have other shapes.", "The magnetic cell is twice as large as the crystal's primitive cell. That folds the bands, so the next band can be the same one, brought from another wavevector."]}, "run_times": {"this_property": ["r²SCAN single point with band energies, 6 runs (16 atoms, 120 k-points, spin-polarised): from 7.5 min (bands at 45 k-points) to 15 min (bands at 320 k-points) on 16 vCPUs (Intel Xeon), summing to 56 min.", "BoltzTraP2, band interpolation and Boltzmann transport (16 atoms, 14 bands, 713 irreducible k-points): 25 s on 4 vCPUs (AMD EPYC).", "Together these used 15 vCPU-hours."]}}